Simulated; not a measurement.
{"formula": "CdP2", "space_group": "P4_32_12", "property": "second-order optical susceptibility", "method": {"name": "the symmetry of the structure as r²SCAN relaxed it, within 0.03 Å", "program": "dft", "known_error": "It is exact for that structure, but the relaxation can lose a weak distortion, and can't find one that the starting structure's symmetry forbids."}, "notes": ["It is zero at low frequency, since the point group allows only d₁₄ = −d₂₅, which Kleinman's symmetry forbids there. At higher frequencies d₁₄ needn't be zero.", "The remaining notes are on the crystal's structure and ground state.", "The gap in r²SCAN is typically 20 to 30% too narrow, by our tests."], "values": {"powder_d_pm_per_V": 0.0, "largest_d_with_pump_and_harmonic_polarised_alike_pm_per_V": 0.0}, "structure": {"cell": {"a": 5.317, "c": 19.838}, "sites": [["Cd", "8b", 0.1264, 0.3477, 0.2016], ["P", "8b", 0.0202, 0.0231, 0.626], ["P", "8b", 0.1925, 0.7147, 0.4348]], "relaxed_in": "r²SCAN", "starting_structure": "a calculated one from the Materials Project"}, "ground_state": {"method": "r²SCAN", "program": "dft", "energy_above_hull_meV_per_atom": 0, "magnetic_order": "none"}}